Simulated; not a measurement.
{"formula": "TiTa2Ir9", "space_group": "P4/mmm", "property": "plasma frequency and Fermi velocity", "method": {"name": "r²SCAN", "program": "The DFT code and BoltzTraP2 26.3.1", "known_error": "In our tests on 28 metals, its plasma frequencies missed the measured ones by 13% in the median and were mostly too high, most of all in the magnets Fe and FeSn, at 1.7 and 2.6 times the measured."}, "notes": ["BoltzTraP2 interpolated the bands from 1836 irreducible k-points. The sums over the Fermi surface are at 300 K, without spin–orbit coupling. The plasma frequency is Drude's, unscreened. All electrons are taken to have one mean free path λ, which isn't calculated. Correlations that make electrons heavier are left out."], "values": {"plasma_frequency_eV": 5.07, "rms_fermi_velocity_1e5_m_per_s": 5.77, "resistivity_times_mean_free_path_1e-16_ohm_m2": 12.2, "lowest_plasma_frequency_eV": 4.73, "highest_plasma_frequency_eV": 5.24, "resistivity_times_mean_free_path_along_best_axis_1e-16_ohm_m2": 11.5, "resistivity_times_mean_free_path_along_worst_axis_1e-16_ohm_m2": 14.1}, "structure": {"cell": {"a": 3.884, "c": 11.641}, "sites": [["Ti", "1a", 0, 0, 0], ["Ta", "2g", 0, 0, 0.3303], ["Ir", "1c", 0.5, 0.5, 0], ["Ir", "2e", 0, 0.5, 0.5], ["Ir", "2h", 0.5, 0.5, 0.3331], ["Ir", "4i", 0, 0.5, 0.1654]], "relaxed_in": "r²SCAN", "starting_structure": "a calculated one from the Alexandria database"}, "ground_state": {"method": "r²SCAN", "program": "dft", "energy_above_hull_meV_per_atom": 0, "magnetic_order": "none"}, "notes_on_the_results": {"notes": ["The plasma frequency is 5.24 eV in the ab plane and 4.73 along c, with a root mean square of 5.07. On their own k-mesh, these sums have 0.43 states per eV and atom at the Fermi level.", "The resistivity times λ is 11.5 × 10⁻¹⁶ Ω m² in the ab plane and 14.1 along c, with a harmonic mean of 12.2."]}, "run_times": {"this_property": ["r²SCAN single point with band energies (12 atoms, 256 k-points, bands at 56 k-points): 22 s on 4 vCPUs (AMD EPYC).", "r²SCAN single point with band energies, 9 runs (12 atoms, 256 k-points): from 9 s (bands at 126 k-points) to 68 s (bands at 918 k-points) on 16 vCPUs, summing to 4.0 min.", "BoltzTraP2, band interpolation and Boltzmann transport, 5 runs (12 atoms, 14 bands): from 11 s (56 irreducible k-points) to 45 s (1,836 irreducible k-points) on 4 vCPUs (AMD EPYC), summing to 94 s.", "Together these used 72 vCPU-minutes."]}}